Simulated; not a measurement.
{"material": "amorphous SiO₂/largely crystalline HfO₂ with an oxide layer of 75% Dy and 25% Ca", "family": "dipole layers between amorphous silica and largely crystalline hafnia", "design": {"dopant": "Ca", "codopant": "Dy", "share": 75}, "added_cations_1e14_per_cm2": {"Ca": 1.81, "Dy": 5.44}, "method": "Learned potentials made this structure. NEP89 quenched the two films, and PET-MAD relaxed them, and then, with every mass set to 25 u, melted the middle of the stack at 5000 K, held it at 3200 K for 4.5 ps, cooled it to 1400 K in 9 ps and then to 100 K, and relaxed it. r²SCAN in our DFT code at 500 eV (PAW, Γ point, dipole correction) then relaxed it for up to 12 steps, towards 0.12 eV/Å. Atoms tagged 0 stayed where the potentials put them, and those tagged 2 moved as one body. The undoped stacks' and crystalline oxides' values were calculated beforehand in our DFT code, with the same PAW files. A threshold shift is the vacuum step of a blank, which is the same stack with a layer of HfO₂, less this stack's. The learned potential is poor for open 4f shells, so it melted Y in place of Dy, and only the DFT relaxation tells the two apart. There Dy is trivalent, with its 4f electrons held in the core, so their levels are left out of the gap.", "check_against_measurements": "This method missed its check: for six elements, differences between mean shifts were 0.32 V off, where 0.25 was allowed and predicting no change gives 0.44. That supports a large change's direction, and not its size. The other quantities are unchecked. No measured shift was compared for Ca. Measured with Dy alone, in other stacks: about −0.25 V from a 1 nm cap, of which an unknown share reached the interface (Van Elshocht et al., Journal of Vacuum Science and Technology B 27, 209, 2009).", "limits": "There is no silicon channel, gate metal or fixed charge, and the layer was put at the interface by hand. The potentials have no explicit long-range electrostatics. PET-MAD's energies favour large dipoles more than r²SCAN's do, so it probably exaggerates differences between layers. The slab's free faces can set its gap. The melt's height is fixed by an assumed volume for each oxide, which the added thickness mostly repeats.", "note": "This is one small glass. Its step scatters from glass to glass by 0.6 to 1.2 V, depending on the layer, so only the mean of many is a prediction. A state's shares are as our DFT code divides it among the atoms, and another division would give other shares.", "caution": "Some of these results are doubtful; see the notes after them.", "zero_of_the_shifts": "The blank only adds HfO₂ to HfO₂, which should shift nothing, yet its vacuum step lies 0.26 ± 0.05 V from that of the stack with no layer, for an unknown cause. So the zero of these shifts is unsure by about that much, and those from the blank were mostly more negative than the measured ones.", "threshold_shift_of_all_cells_V": {"mean": -0.595, "standard_error": 0.078, "cells": 128, "mean_from_the_stack_with_no_layer": -0.33}, "r2SCAN": {"vacuum_step_hafnia_less_silica_eV": -1.532, "slab_gap_eV": 4.047, "highest_filled_state_shares": {"O": 0.94, "Si": 0.01, "Hf": 0.0, "Dy": 0.05, "Ca": 0.0}, "lowest_empty_state_shares": {"O": 0.43, "Si": 0.0, "Hf": 0.55, "Dy": 0.02, "Ca": 0.0}, "threshold_shift_V": 0.43, "largest_force_left_eV_per_angstrom": 0.116, "dopants": {"Ca": {"effective_coordination_number": 5.27, "oxygen_bond_angstrom": 2.329, "share_of_its_oxygens_on_Si": 0.64, "share_of_its_oxygens_on_Hf": 0.36}, "Dy": {"effective_coordination_number": 4.84, "oxygen_bond_angstrom": 2.242, "share_of_its_oxygens_on_Si": 0.56, "share_of_its_oxygens_on_Hf": 0.56}}, "Si_O_Si_bridges": 40, "oxygens_on_one_Si": 16, "O_O_bonds": 0}, "structure_from_the_learned_potentials": {"cell_angstrom": [10.5, 10.5, 29.0], "elements": "O Si O Si O O Si Si O Si O Si O O O O Si O O O O Si Si O O O Si O O O O O Si O O O O Si O O O O Si O O Si Si Si O O O Si O O Si O O O O O O Si Si O O O O O Si Si Si Si O O O O O Hf O Hf O Hf O O O O Hf O O O Hf O O O Hf Hf O O O O O Hf O O O Hf O O O O O Hf Hf Hf Hf Hf Hf O O Hf O O O O Hf Hf O Hf O O Hf O Hf O O O O Hf Hf Hf O O O O Dy Dy Dy O O Dy O O Dy O O O O O O O Ca Dy Ca", "tags": "1100011110000011101010000110011010101000100101000000110010011111111111001212111211112212122112111112212212221221121221222122121222221111221212111111111111111111111", "positions_angstrom": [[2.948, 9.46, 12.909], [9.84, 2.231, 10.913], [5.775, 4.204, 5.491], [0.482, 7.724, 6.134], [7.397, 4.171, 7.501], [2.98, 3.539, 9.823], [9.687, 0.96, 13.907], [4.27, 9.859, 12.065], [6.804, 2.5, 9.581], [7.151, 4.893, 6.054], [1.87, 5.605, 8.369], [2.647, 4.184, 8.38], [4.549, 8.046, 6.392], [10.038, 4.964, 7.365], [9.524, 2.092, 15.113], [6.868, 5.018, 10.201], [6.55, 6.467, 9.635], [0.224, 9.252, 5.59], [7.839, 7.468, 9.317], [6.677, 8.81, 7.505], [8.407, 0.001, 14.033], [1.114, 0.074, 6.042], [10.056, 5.0, 5.734], [2.691, 8.866, 8.295], [0.391, 0.531, 7.41], [8.904, 3.502, 10.635], [5.429, 5.018, 14.69], [0.072, 7.45, 7.71], [1.223, 1.496, 5.261], [10.316, 6.026, 9.901], [4.504, 4.608, 13.446], [8.544, 4.627, 5.23], [2.501, 9.668, 9.761], [0.797, 4.043, 5.254], [2.794, 2.641, 12.238], [3.434, 2.932, 5.545], [6.884, 9.669, 10.222], [5.918, 7.465, 7.023], [4.088, 4.281, 7.644], [10.306, 6.548, 5.252], [5.711, 9.133, 12.53], [8.363, 1.619, 7.595], [0.286, 5.98, 8.39], [0.818, 2.751, 10.816], [2.669, 10.062, 6.096], [0.723, 7.29, 14.451], [9.507, 0.617, 8.218], [7.537, 9.067, 8.85], [5.611, 6.534, 8.315], [2.092, 7.518, 6.082], [8.942, 9.605, 8.322], [4.738, 3.371, 6.448], [9.639, 1.076, 9.787], [2.508, 0.862, 9.945], [7.131, 2.637, 7.985], [1.788, 3.089, 7.507], [7.745, 2.603, 17.964], [5.706, 2.26, 7.218], [6.842, 6.506, 6.086], [8.215, 8.286, 11.98], [4.782, 0.874, 12.247], [2.379, 2.305, 10.709], [6.733, 8.442, 11.465], [6.903, 3.104, 12.228], [3.528, 5.962, 18.125], [3.901, 9.347, 10.568], [5.863, 7.213, 10.894], [1.144, 9.119, 10.384], [2.025, 10.016, 14.126], [7.288, 3.567, 10.73], [1.808, 2.898, 5.87], [3.081, 8.616, 6.73], [0.776, 7.56, 19.064], [2.038, 8.97, 23.766], [6.601, 7.964, 16.045], [5.538, 8.968, 23.762], [9.137, 6.573, 18.029], [0.236, 5.525, 19.125], [7.747, 8.179, 19.523], [3.789, 2.571, 23.328], [3.883, 3.55, 17.384], [3.887, 0.845, 19.509], [5.328, 2.483, 19.32], [1.688, 6.09, 15.015], [3.791, 4.04, 21.937], [7.291, 4.039, 21.946], [0.644, 1.652, 19.626], [2.047, 6.527, 23.711], [2.053, 10.466, 20.038], [0.288, 4.043, 21.95], [7.288, 2.566, 23.333], [10.274, 4.313, 13.263], [5.62, 0.034, 20.175], [9.038, 6.526, 23.718], [3.905, 4.167, 19.308], [9.472, 8.684, 18.747], [0.317, 1.402, 17.669], [2.496, 3.492, 15.042], [2.107, 5.243, 20.084], [2.042, 3.719, 23.758], [7.293, 1.314, 21.747], [5.613, 2.14, 17.002], [3.797, 6.569, 21.752], [0.281, 1.317, 21.752], [0.891, 4.619, 17.407], [5.541, 5.158, 22.234], [0.286, 9.289, 21.952], [7.292, 6.567, 21.756], [6.573, 5.999, 17.732], [3.787, 9.288, 21.946], [9.037, 3.718, 23.766], [9.539, 3.018, 17.21], [2.636, 4.968, 16.378], [3.79, 7.82, 23.339], [5.115, 7.191, 17.18], [0.288, 7.822, 23.346], [9.039, 5.159, 22.242], [5.713, 3.584, 15.458], [5.54, 1.275, 23.698], [7.289, 7.819, 23.342], [3.788, 1.314, 21.746], [9.121, 0.209, 19.856], [7.291, 9.286, 21.948], [5.54, 6.524, 23.712], [8.204, 6.513, 16.158], [0.287, 2.571, 23.336], [2.509, 2.509, 19.531], [5.54, 10.402, 22.229], [0.291, 6.569, 21.76], [9.037, 8.97, 23.77], [2.037, 10.406, 22.235], [5.536, 3.717, 23.759], [7.365, 6.276, 19.585], [5.842, 1.094, 15.322], [8.803, 4.547, 16.117], [8.994, 5.324, 20.185], [2.037, 1.279, 23.703], [9.037, 10.406, 22.236], [7.219, 1.16, 19.491], [2.042, 5.159, 22.236], [0.632, 0.296, 13.709], [9.035, 1.276, 23.709], [6.677, 0.397, 17.788], [10.153, 3.337, 19.2], [4.291, 2.314, 13.845], [10.201, 7.736, 11.123], [8.439, 3.883, 13.971], [2.935, 0.597, 14.866], [4.448, 5.985, 15.654], [7.315, 9.999, 15.879], [9.358, 1.653, 12.395], [0.795, 7.013, 12.856], [2.913, 7.518, 19.726], [4.021, 0.92, 17.57], [9.052, 9.226, 17.015], [6.946, 5.646, 14.55], [1.459, 8.693, 14.905], [4.339, 8.445, 18.474], [5.505, 5.273, 20.101], [9.713, 7.154, 15.055], [2.238, 1.749, 16.557], [1.781, 4.613, 13.136], [7.055, 0.728, 12.238]]}, "structure_after_r2SCAN": {"cell_angstrom": [10.5, 10.5, 29.0], "elements": "O Si O Si O O Si Si O Si O Si O O O O Si O O O O Si Si O O O Si O O O O O Si O O O O Si O O O O Si O O Si Si Si O O O Si O O Si O O O O O O Si Si O O O O O Si Si Si Si O O O O O Hf O Hf O Hf O O O O Hf O O O Hf O O O Hf Hf O O O O O Hf O O O Hf O O O O O Hf Hf Hf Hf Hf Hf O O Hf O O O O Hf Hf O Hf O O Hf O Hf O O O O Hf Hf Hf O O O O Dy Dy Dy O O Dy O O Dy O O O O O O O Ca Dy Ca", "tags": "1100011110000011101010000110011010101000100101000000110010011111111111001212111211112212122112111112212212221221121221222122121222221111221212111111111111111111111", "positions_angstrom": [[3.06, 9.471, 12.852], [9.873, 2.325, 10.788], [5.775, 4.204, 5.491], [0.482, 7.724, 6.134], [7.397, 4.171, 7.501], [3.057, 3.564, 9.809], [9.79, 0.991, 13.708], [4.345, 9.891, 11.973], [6.803, 2.49, 9.577], [7.151, 4.893, 6.054], [1.87, 5.605, 8.369], [2.647, 4.184, 8.38], [4.549, 8.046, 6.392], [10.038, 4.964, 7.365], [9.648, 2.093, 14.928], [6.824, 5.032, 10.18], [6.534, 6.49, 9.639], [0.224, 9.252, 5.59], [7.832, 7.469, 9.309], [6.677, 8.81, 7.505], [8.519, 0.025, 13.777], [1.114, 0.074, 6.042], [10.056, 5.0, 5.734], [2.691, 8.866, 8.295], [0.391, 0.531, 7.41], [8.908, 3.574, 10.51], [5.544, 5.039, 14.435], [0.072, 7.45, 7.71], [1.223, 1.496, 5.261], [10.31, 6.028, 9.897], [4.597, 4.651, 13.198], [8.544, 4.627, 5.23], [2.532, 9.686, 9.738], [0.797, 4.043, 5.254], [2.733, 2.648, 12.173], [3.434, 2.932, 5.545], [6.938, 9.668, 10.242], [5.918, 7.465, 7.023], [4.088, 4.281, 7.644], [10.306, 6.548, 5.252], [5.772, 9.192, 12.52], [8.363, 1.619, 7.595], [0.286, 5.98, 8.39], [0.844, 2.809, 10.567], [2.669, 10.062, 6.096], [0.838, 7.369, 14.326], [9.507, 0.617, 8.218], [7.537, 9.067, 8.85], [5.611, 6.534, 8.315], [2.092, 7.518, 6.082], [8.942, 9.605, 8.322], [4.738, 3.371, 6.448], [9.613, 1.081, 9.782], [2.553, 0.876, 9.888], [7.131, 2.637, 7.985], [1.788, 3.089, 7.507], [7.845, 2.569, 17.701], [5.706, 2.26, 7.218], [6.842, 6.506, 6.086], [8.251, 8.196, 11.994], [4.826, 0.92, 12.064], [2.394, 2.32, 10.632], [6.783, 8.437, 11.488], [6.957, 3.126, 12.179], [3.677, 5.964, 17.914], [3.954, 9.35, 10.498], [5.871, 7.242, 10.907], [1.169, 9.174, 10.375], [2.077, 10.091, 13.98], [7.293, 3.599, 10.679], [1.808, 2.898, 5.87], [3.081, 8.616, 6.73], [0.896, 7.468, 18.791], [2.178, 8.826, 23.457], [6.687, 7.961, 15.786], [5.679, 8.824, 23.453], [9.25, 6.495, 17.783], [0.36, 5.44, 18.871], [7.857, 8.083, 19.249], [3.929, 2.427, 23.019], [4.037, 3.551, 17.147], [4.022, 0.674, 19.166], [5.453, 2.368, 19.057], [1.831, 6.206, 14.905], [3.932, 3.896, 21.628], [7.431, 3.895, 21.637], [0.757, 1.52, 19.324], [2.187, 6.383, 23.402], [2.191, 10.312, 19.735], [0.428, 3.899, 21.64], [7.428, 2.422, 23.024], [10.428, 4.417, 13.084], [5.768, -0.084, 19.863], [9.178, 6.382, 23.408], [4.038, 4.061, 19.071], [9.586, 8.603, 18.48], [0.407, 1.312, 17.38], [2.637, 3.593, 14.838], [2.232, 5.119, 19.795], [2.182, 3.575, 23.449], [7.433, 1.17, 21.438], [5.757, 2.134, 16.73], [3.937, 6.424, 21.443], [0.421, 1.173, 21.442], [1.02, 4.535, 17.16], [5.681, 5.013, 21.925], [0.426, 9.145, 21.643], [7.432, 6.423, 21.446], [6.669, 6.009, 17.454], [3.927, 9.144, 21.636], [9.177, 3.574, 23.457], [9.647, 2.972, 16.957], [2.771, 5.024, 16.189], [3.93, 7.675, 23.03], [5.212, 7.226, 16.938], [0.428, 7.678, 23.037], [9.179, 5.014, 21.933], [5.804, 3.61, 15.213], [5.68, 1.13, 23.389], [7.429, 7.675, 23.033], [3.928, 1.169, 21.437], [9.254, 0.087, 19.567], [7.431, 9.142, 21.639], [5.68, 6.38, 23.403], [8.286, 6.499, 15.925], [0.427, 2.426, 23.027], [2.636, 2.356, 19.189], [5.68, 10.258, 21.92], [0.431, 6.425, 21.451], [9.177, 8.826, 23.461], [2.177, 10.262, 21.926], [5.676, 3.572, 23.45], [7.507, 6.177, 19.292], [5.973, 1.114, 15.027], [8.896, 4.53, 15.897], [9.115, 5.184, 19.886], [2.177, 1.134, 23.394], [9.177, 10.262, 21.927], [7.324, 1.093, 19.206], [2.182, 5.015, 21.927], [0.702, 0.299, 13.422], [9.175, 1.131, 23.4], [6.802, 0.363, 17.483], [10.295, 3.22, 18.94], [4.364, 2.376, 13.652], [10.24, 7.761, 11.084], [8.599, 3.897, 13.762], [2.935, 0.732, 14.682], [4.582, 6.013, 15.414], [7.42, 9.971, 15.591], [9.44, 1.825, 12.299], [0.953, 7.096, 12.737], [3.001, 7.486, 19.473], [4.164, 0.906, 17.248], [9.112, 9.142, 16.763], [7.068, 5.648, 14.294], [1.493, 8.802, 14.807], [4.356, 8.501, 18.194], [5.665, 5.137, 19.805], [9.824, 7.16, 14.874], [2.356, 1.884, 16.411], [1.938, 4.74, 12.972], [7.092, 0.806, 12.092]]}, "notes_on_the_results": {"known_limit": "Where our DFT code holds a lanthanide's 4f shell in the core, it uses pslibrary's PAW files with an added f projector. That projector was set by agreement with VASP, so a repeat in VASP isn't wholly independent. "}, "run_times": ["melt and quench of 2 cells with the learned potential PET-MAD, 64 runs (163 atoms): 2,611 to 8,496 s each on 4 vCPUs (AMD EPYC, Intel Xeon).", "r²SCAN relaxation in our DFT code, 128 runs (163 atoms): 133 to 1,072 s each on 16 vCPUs (AMD EPYC, Intel Xeon).", "HSE06 single point in our DFT code, 4 runs (163 atoms): 507 to 1,267 s each on 16 vCPUs (AMD EPYC, Intel Xeon)."]}